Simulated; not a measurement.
{"formula": "CeRhSi", "space_group": "Pnma", "property": "electric field gradients and quadrupole couplings", "method": {"name": "r²SCAN", "program": "dft", "known_error": "In our tests on 74 crystals, none a known magnet or with a U, 83 quadrupole couplings lay typically 10% from the measured ones, but small ones can be far off, and in four salts with nearly degenerate d orbitals Fe's Mössbauer splittings were mostly 1.6 to 3 times too large."}, "notes": ["The gradients are for atoms at rest. Vzz is the tensor's principal value of largest size.", "Spin–orbit coupling is left out, which can move the gradients at and beside Ce. In our tests it moved some heavy elements' by next to nothing, and Bi's in Bi₂Se₃ by over half.", "The gradients are those of the magnetic state, whose order, uneven filling of the orbitals or slight distortion can give a site a gradient or an asymmetry that the structure's symmetry forbids. Where it makes a site's atoms differ, the largest is given.", "The remaining notes are on the crystal's structure and ground state.", "r²SCAN leaves the 4f electron of trivalent Ce at the Fermi level, which can make an insulator a metal. A partly filled 4f shell has several states in r²SCAN, and a calculation can end in one that is up to 0.1 eV per atom above the lowest.", "In our tests on intermetallic compounds and pnictides of trivalent Ce, HSE06 closed so narrow a gap in about half, and widened it in most others. So the gap in r²SCAN can be too wide as well as too narrow, and the crystal may be a metal.", "r²SCAN can choose the wrong magnetic order, or give one to a crystal that really has none."], "caution": "The crystal's structure or ground state is in some doubt; see the notes after the results.", "structure": {"cell": {"a": 7.407, "b": 4.365, "c": 6.85}, "sites": [["Ce", "4c", 0.0118, 0.25, 0.1612], ["Rh", "4c", 0.367, 0.25, 0.9284], ["Si", "4c", 0.1922, 0.25, 0.6129]], "relaxed_in": "r²SCAN", "starting_structure": "a calculated one from the Alexandria database"}, "values": {"sites": {"Ce": {"Vzz_1e21_V_per_m2": null}, "Rh": {"Vzz_1e21_V_per_m2": -2.14, "asymmetry": 0.65, "Vzz_axis": "at 71° to its shortest bond (to Si)"}, "Si": {"Vzz_1e21_V_per_m2": -2.11, "asymmetry": 0.5}}}, "ground_state": {"method": "r²SCAN", "program": "dft", "energy_above_hull_meV_per_atom": 2, "magnetic_order": "antiferromagnetic", "kind_of_order_is_decided_in_this_method": false}, "notes_on_the_results": {"notes": ["In 10²¹ V/m², Vzz comes out as −12.2 (asymmetry 0.54) at Ce. That isn't given as a value, since the f shell may be partly filled, and this calculation can't be relied on for which of its orbitals are filled.", "By Löwdin's projections, Rh's d orbitals hold 8.30 electrons, and dxy + dx²−y² − (dxz + dyz)/2 − dz² is −0.06, with z along the axis of Vzz. These counts move charge from anions to cations, so they compare only between sites with like neighbours, and to about 0.03 electron. A positive imbalance makes Vzz more positive, but uneven p orbitals, which aren't counted, often outweigh it.", "The remaining notes are on the crystal's structure and ground state.", "The magnetic order is undecided, since the states that were compared may fill their orbitals differently."]}, "run_times": {"this_property": ["r²SCAN single point with electric field gradients (12 atoms, 168 k-points, spin-polarised): 9.6 min on 4 vCPUs (Intel Xeon).", "r²SCAN single point (12 atoms, 168 k-points, spin-polarised): 7.9 min on 4 vCPUs (Intel Xeon).", "Together these used 70 vCPU-minutes."]}}